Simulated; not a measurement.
{"formula": "Y4CO2N", "space_group": "I4/mmm", "property": "relaxed structure and formation energy", "method": {"name": "r²SCAN", "program": "dft", "known_error": "On compounds other than oxides and halides in our tests, it missed measured formation enthalpies by 0.06 eV per atom and volumes by 1.6% on average. Its competing phases and elements may have used any of our builds. Put on one zero, their energies agreed within 0.13 meV per atom in nine of ten, but about one magnetic run in fifty ended in another state."}, "notes": ["A learned potential took the relaxation's first steps, and DFT finished it. No distortion of lower symmetry was looked for, except any that an order of spins or orbitals brings, so the crystal may be unstable against one.", "The hull is built from a list of measured and predicted phases of these elements, in the same method. Most of those were relaxed by a learned potential and then loosely by DFT, which in a few left the potential's cell as it was.", "In our tests the cohesive energies of 22 transition metals missed by 0.4 eV per atom on average, and a compound carries its elements' errors in proportion.", "The states at the Fermi level are averaged over about 0.1 eV.", "A label such as Y1 counts that element's sites, in the structure's order.", "The formation energy is relative to hcp Y (ferromagnetic in r²SCAN, unlike the real metal; the moments lower that metal by about 40 meV per Y atom), graphite, O₂ molecules and N₂ molecules.", "Our list of phases has no other structure of this formula, so none was compared."], "structure": {"cell": {"a": 4.91, "c": 9.736}, "sites": [["Y", "4c", 0, 0.5, 0], ["Y", "4e", 0, 0, 0.2512], ["C", "2a", 0, 0, 0], ["O", "4d", 0, 0.5, 0.25], ["N", "2b", 0, 0, 0.5]], "relaxed_in": "r²SCAN", "before_relaxation": {"source": "a calculated one from the Alexandria database", "space_group": "I4/mmm", "cell": {"a": 4.935, "c": 9.796}, "sites": [["Y", "4c", 0, 0.5, 0], ["Y", "4e", 0, 0, 0.251], ["C", "2a", 0, 0, 0], ["O", "4d", 0, 0.5, 0.25], ["N", "2b", 0, 0, 0.5]]}}, "values": {"formation_energy_eV_per_atom": -2.275, "energy_above_hull_meV_per_atom": 28, "cohesive_energy_eV_per_atom": 6.6, "band_gap_eV": 0.0, "states_at_fermi_level_per_eV_per_atom": 0.17, "unenhanced_sommerfeld_coefficient_mJ_per_K2_per_mol_of_atoms": 0.41, "density_g_per_cm3": 5.85, "volume_Å3_per_atom": 14.67, "magnetic_order": "none", "dimensions_of_bonding": 3, "is_polar": false, "nearest_neighbours_Å": {"Y–N": 2.42, "Y–O": 2.43, "Y–C": 2.45}, "neighbours": {"Y1": "2 O at 2.43 Å, 2 C at 2.45 Å and 2 N at 2.45 Å [YO₂C₂N₂ octahedron]", "Y2": "1 N at 2.42 Å, 1 C at 2.45 Å and 4 O at 2.45 Å [YNCO₄ octahedron]", "C": "6 Y at 2.45 Å", "O": "6 Y (2 at 2.43 and 4 at 2.45 Å)", "N": "6 Y (2 at 2.42 and 4 at 2.45 Å)"}, "shortest_distances_of_other_pairs_Å": {"Y–Y": 3.45}, "lowest_mixture_of_other_formulas": [{"formula": "Y6C2O3N", "space_group": "C2/m", "share_of_atoms": 0.6, "formation_energy_eV_per_atom": -2.198, "structure_is_from": "Alexandria"}, {"formula": "Y6CO2N3", "space_group": "C2/m", "share_of_atoms": 0.3, "formation_energy_eV_per_atom": -2.206, "structure_is_from": "Alexandria"}, {"formula": "Y2O3", "space_group": "Ia-3", "share_of_atoms": 0.083, "formation_energy_eV_per_atom": -3.871, "structure_is_from": "the Materials Project"}, {"formula": "Y", "share_of_atoms": 0.017}], "energy_above_that_mixture_meV_per_atom": 28}, "notes_on_the_results": {"notes": ["Through its 2 C, 2 O and 2 N, Y1 shares edges with 12 Y, and corners with 6 Y (Y–O/N/C–Y 180°). Through its 1 C, 4 O and 1 N, Y2 shares edges with 12 Y, and corners with 6 Y (Y–N/C/O–Y 179 to 180°).", "No lower state came from starting with parallel spins."]}, "run_times": {"relaxation_and_ground_state": ["The learned potential PET-MAD, first guess at the structure, which DFT may not use (8 atoms): 17 s on 4 vCPUs (AMD EPYC).", "r²SCAN single point, 5 runs (8 atoms): from 6 s (245 k-points, light settings) to 11 s (800 k-points) on 4 vCPUs (AMD EPYC), summing to 41 s.", "r²SCAN relaxation (8 atoms, 400 k-points, 4 steps): 9 s on 4 vCPUs (AMD EPYC).", "r²SCAN single point with band energies (8 atoms, 400 k-points, bands at 199 k-points): 16 s on 4 vCPUs (AMD EPYC).", "Together these used 5.5 vCPU-minutes."]}}